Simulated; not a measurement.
{"formula": "ScFe5Al7", "space_group": "Imm2", "property": "relaxed structure and formation energy", "method": {"name": "r²SCAN", "program": "dft", "known_error": "On magnetic metals in our tests, it missed measured formation enthalpies by 0.08 eV per atom and volumes by 2% on average. Its competing phases and elements may have used any of our builds. Put on one zero, their energies agreed within 0.13 meV per atom in nine of ten, but about one magnetic run in fifty ended in another state."}, "notes": ["A learned potential took the relaxation's first steps, and DFT finished it. No distortion of lower symmetry was looked for, except any that an order of spins or orbitals brings, so the crystal may be unstable against one.", "The hull is built from a list of measured and predicted phases of these elements, in the same method. Most of those were relaxed by a learned potential and then loosely by DFT, which in a few left the potential's cell as it was.", "In our tests the cohesive energies of 22 transition metals missed by 0.4 eV per atom on average, and a compound carries its elements' errors in proportion.", "The states at the Fermi level are averaged over about 0.1 eV.", "A label such as Fe1 counts that element's sites, in the structure's order.", "The formation energy is relative to hcp Sc (ferromagnetic in r²SCAN, unlike the real metal; the moments lower that metal by about 40 meV per Sc atom), ferromagnetic bcc Fe and fcc Al.", "Our list of phases has no other structure of this formula, so none was compared.", "r²SCAN puts the magnetic metals Cr, Fe and Co too low in energy beside many of their compounds, so one that has been made can seem unstable, most of all where that element is among its competing phases. In our tests, the formation energies of CoSb, Co₂P, Zr₂Co, HfCo₂, FeGe, FeSi and Cr₃Si lay about 0.1 to 0.2 eV per atom above measured ones, but those of Pt's alloys with Cr or Fe (CrPt₃, FePt, FePt₃ and Fe₃Pt) lay about as far below.", "r²SCAN can give a metal moments that are too large, or that the real one lacks, and can choose the wrong order."], "values": {"formation_energy_eV_per_atom": -0.354, "energy_above_hull_meV_per_atom": 0, "cohesive_energy_eV_per_atom": 4.39, "band_gap_eV": 0.0, "states_at_fermi_level_per_eV_per_atom": 0.35, "unenhanced_sommerfeld_coefficient_mJ_per_K2_per_mol_of_atoms": 0.82, "density_g_per_cm3": 4.66, "volume_Å3_per_atom": 14.06, "magnetic_order": "ferromagnetic", "kind_of_order_is_decided_in_this_method": true, "net_moment_μB_per_formula_unit": 10.2, "dimensions_of_bonding": 3, "is_polar": true, "nearest_neighbours_Å": {"Fe–Al": 2.47, "Fe–Fe": 2.47, "Sc–Al": 2.84}, "neighbours": {"Sc": "10 Al at 2.84 to 3.17 Å and 10 Fe (2 at 3.17, 4 at 3.25 and 4 at 3.31 Å)", "Fe1": "4 Fe at 2.49 Å, 6 Al (4 at 2.62 and 2 at 2.64 Å) and 2 Sc at 3.17 Å [distorted icosahedron]", "Fe2": "3 Fe (1 at 2.47, 1 at 2.48 and 1 at 2.49 Å), 7 Al at 2.47 to 2.63 Å and 2 Sc at 3.25 and 3.31 Å [icosahedron]", "Al1": "4 Fe at 2.59 Å, 9 Al at 2.66 to 3.18 Å and 1 Sc at 2.94 Å", "Al2": "6 Fe (4 at 2.59 and 2 at 2.62 Å), 7 Al (1 at 2.81, 2 at 2.93 and 4 at 3.15 Å) and 1 Sc at 2.84 Å", "Al3": "4 Fe at 2.48 Å, 6 Al (2 at 2.64, 2 at 2.66 and 2 at 2.78 Å) and 2 Sc at 3.17 Å [distorted icosahedron]", "Al4": "5 Fe (2 at 2.47, 2 at 2.55 and 1 at 2.64 Å), 5 Al at 2.64 to 2.93 Å and 2 Sc at 3.04 Å [distorted icosahedron]", "Al5": "5 Fe (2 at 2.56, 1 at 2.62 and 2 at 2.63 Å), 8 Al (4 at 2.74 to 2.78 and 4 at 3.15 to 3.18 Å) and 1 Sc at 2.92 Å"}, "lowest_mixture_of_other_formulas": [{"formula": "ScFe6Al6", "space_group": "Immm", "share_of_atoms": 0.5, "formation_energy_eV_per_atom": -0.339, "structure_is_from": "the Materials Project"}, {"formula": "ScFe4Al8", "space_group": "I4/mmm", "share_of_atoms": 0.5, "formation_energy_eV_per_atom": -0.369, "structure_is_from": "the Materials Project"}], "energy_above_that_mixture_meV_per_atom": 0}, "structure": {"cell": {"a": 4.955, "b": 8.586, "c": 8.594}, "sites": [["Sc", "2a", 0, 0, 0], ["Fe", "2b", 0, 0.5, 0.2696], ["Fe", "8e", 0.2494, 0.2504, 0.7548], ["Al", "2a", 0, 0, 0.3421], ["Al", "2a", 0, 0, 0.6692], ["Al", "2b", 0, 0.5, 0.7294], ["Al", "4d", 0, 0.2954, 0.4994], ["Al", "4d", 0, 0.3395, 0.01]], "relaxed_in": "r²SCAN", "before_relaxation": {"source": "a calculated one from the Alexandria database", "space_group": "Imm2", "cell": {"a": 4.99, "b": 8.557, "c": 8.543}, "sites": [["Sc", "2a", 0, 0, 0], ["Fe", "2b", 0, 0.5, 0.2684], ["Fe", "8e", 0.2476, 0.2511, 0.7548], ["Al", "2a", 0, 0, 0.3407], ["Al", "2a", 0, 0, 0.6703], ["Al", "2b", 0, 0.5, 0.7299], ["Al", "4d", 0, 0.2965, 0.4984], ["Al", "4d", 0, 0.3383, 0.0114]]}}, "notes_on_the_results": {"notes": ["The relaxed crystal is itself among the listed phases, one built by analogy with a form of LuFe₅Al₇."]}, "run_times": {"relaxation_and_ground_state": ["The learned potential PET-OMat, first guess at the structure, which DFT may not use (13 atoms): 8 s on 4 vCPUs (AMD EPYC).", "r²SCAN single point, 2 runs (13 atoms): 16 s (48 k-points, spin-polarised) and 16 s (256 k-points, light settings) on 4 vCPUs (AMD EPYC).", "r²SCAN single point, 22 runs (spin-polarised): from 10 s (13 atoms, 256 k-points, light settings) to 83 s (52 atoms, 144 k-points) on 16 vCPUs, summing to 9.3 min.", "r²SCAN relaxation, 4 runs (spin-polarised): from 23 s (13 atoms, 256 k-points, 5 steps) to 70 s (52 atoms, 64 k-points, 5 steps) on 16 vCPUs (AMD EPYC), summing to 2.6 min.", "r²SCAN single point with band energies (13 atoms, 576 k-points, bands at 233 k-points, spin-polarised): 51 s on 16 vCPUs (AMD EPYC).", "Together these used 3.5 vCPU-hours."]}}